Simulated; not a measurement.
{"formula": "Na2ZnGe2Se6", "space_group": "I4/mcm", "property": "relaxed structure and ground state", "method": {"name": "PBE", "program": "VASP 6.6.1", "in_general": "The crystal is relaxed with density functional theory in VASP, a plane-wave PAW code, using PBE, a GGA functional, with spin. DFT starts from a learned potential's guess (PET-MAD or PET-OMat) where that lies near the starting structure, and from the starting structure too where the guess goes far. A few collinear magnetic orders are tried wherever a moment survives, and the relaxation keeps the starting symmetry unless such an order lowers it. All this is at 0 K, for perfectly ordered crystals, without zero-point energy, spin–orbit coupling, a Hubbard U or long-range dispersion forces. VASP gives the energies, forces and stresses, and our own optimiser moves the atoms and the cell, with the stress corrected for the finite cutoff."}, "structure": {"cell": {"a": 7.993, "c": 19.084}, "sites": [["Na", "8f", 0, 0, 0.1242], ["Zn", "4b", 0, 0.5, 0.25], ["Ge", "8g", 0, 0.5, 0.0846], ["Se", "8h", 0.1609, 0.6609, 0], ["Se", "16l", 0.1651, 0.6651, 0.3385]], "relaxed_in": "PBE", "starting_structure": "a measured one from the Crystallography Open Database", "before_relaxation": {"space_group": "I4/mcm", "cell": {"a": 7.757, "c": 18.734}, "sites": [["Na", "8f", 0, 0, 0.1171], ["Zn", "4b", 0, 0.5, 0.25], ["Ge", "8g", 0, 0.5, 0.0853], ["Se", "8h", 0.1623, 0.6623, 0], ["Se", "16l", 0.1683, 0.6683, 0.3386]]}}, "values": {"volume_Å3_per_atom": 27.71, "density_g_per_cm3": 3.98, "formation_energy_eV_per_atom": -0.622, "band_gap_eV": 1.38, "least_direct_gap_eV": 1.47, "magnetic_order": "none"}, "measured": ["Measured at an unlisted temperature: a = 7.757 Å and c = 18.734 Å (Zhou et al., Dalton Transactions, 2016; COD 7038847). The relaxed volume is 8.2% larger. In the measured cell, the relaxed fractional coordinates put every atom within 0.14 Å of its measured place."], "notes_on_the_results": {"notes": ["Relaxed Na₂ZnGe₂Se₆: space group I4/mcm, 22 atoms in the primitive cell, 27.71 Å³ per atom, 3.98 g/cm³", "Neighbours: Na has 4 Se at 3.07 Å [NaSe₄, all to one side, with angles of 87 and 153°]. Zn has 4 Se at 2.52 Å [ZnSe₄ tetrahedron, angles 96 to 117°]. Ge has 4 Se (2 at 2.37 and 2 at 2.43 Å) [GeSe₄ tetrahedron, angles 97 to 114°]. Se1 has 2 Ge at 2.43 Å (83° apart). Se2 has 1 Ge at 2.37 Å, 1 Zn at 2.52 Å (Ge–Se–Zn 80°) and 2 Na at 3.07 Å. The shortest Zn–Ge distance is 3.16 Å and Ge–Ge 3.23 Å.", "Formation energy: −0.622 eV per atom, from bcc Na (space group Im-3m), hcp Zn (space group P6_3/mmc), Ge (space group Fd-3m) and trigonal Se (space group P3_121).", "Magnetism: no moments survive from a start with parallel spins.", "Band gap (PBE): 1.38 eV, indirect, from a point near k = (0.23, 0.23, 0) to the zone-boundary point k = (0, 0, 1). The least direct gap is 1.47 eV, at the zone-boundary point k = (0, 0, 1). Here k is in the reciprocal axes of the conventional cell."]}, "run_times": {"this_calculation": ["VASP, PBE single point, 2 runs (22 atoms): 36 s (9 k-points, spin-polarised, light settings) and 95 s (32 k-points) on 32 vCPUs (Intel Xeon).", "The learned potential PET-OMat, finite-difference Hessian to precondition DFT's relaxation (22 atoms): 9 s on 4 vCPUs (AMD EPYC).", "VASP, PBE relaxation (22 atoms, 9 k-points, 5 steps): 91 s on 32 vCPUs (Intel Xeon).", "VASP, PBE single point with band energies (22 atoms, 16 k-points, bands at 57 k-points): 2.8 min on 32 vCPUs (Intel Xeon).", "Together these used 3.5 vCPU-hours."]}}